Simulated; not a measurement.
{"material": "amorphous Al₂O₃", "defect": "N in place of O", "method": "These results are calculated by density functional theory, in the hybrid HSE06 unless a key names another functional. The film is modelled by 6 periodic cells, with no surface, which were chosen from 8 for a low energy and a wide gap. First the learned potential PET-MAD-S 1.6 quenched them from the melt at about 60 K/ps, with springs to keep hot anions from pairing. r²SCAN then aged each by keeping whichever of over 100 local disturbances lowered it, and r²SCAN+rVV10 relaxed it to zero stress. Plain r²SCAN then relaxed its atoms once more. Each site is a random O atom of a cell. The film only relaxes about the defect, and isn't melted or annealed with it, so an impurity that was there during growth may be bonded otherwise. Our plane-wave PAW DFT code relaxed each charge at fixed volume and spin, first in r²SCAN (500 eV) from distorted starts and from the neighbouring charges' structures, and then in HSE06 (450 eV) from the best of those, at the k-point (¼, ¼, ¼), with Γ too for the band edges. Spin–orbit coupling and zero-point motion are left out. Charged cells have Kumagai and Oba's correction, and vertical levels that of Gake et al., both in our own code, with the film's dielectric constants from perturbation theory in r²SCAN, at Γ in one to three of its cells.", "known_error": "In our tests, mostly on vacancies, H and main-group guests in oxides and nitrides, a site's thermodynamic level in HSE06 moved by 0.05 eV in VASP at the same structures (root mean square), by 0.2 in a cell four times as large, and by 0.2 with 60% more starts, which moved a mean of six sites by 0.1. Most hardly moved, and a few by 1 eV or more. Those starts moved HSE06's vertical levels by 0.4 eV, and formation energies in both HSE06 and r²SCAN by 0.2, apart from two sites in Si₃N₄. Where we compared them, HSE06's gaps of such cells lay from about 1.5 eV under measured ones (SiO₂ and AlN) to about 1 over (Nb₂O₅), so whether a level near an edge is in a real film's gap isn't settled.", "check_against_measurements": "In HSE06, eleven vertical levels in amorphous oxides were 0.9 eV from measured absorption, photoemission and detrapping energies (root mean square), which misses our bar of 0.6, though an absorption also has the attraction that these leave out. The error in a change was 1.2 eV, against 2.1 for predicting none. HSE06's thermodynamic levels in two silicate glasses failed against redox potentials in melts: under 80% of pairs were in order, and changes were worse than predicting none. A melt compensates each charge and these cells don't, and the errors follow the defect's charge, by about 1 eV for each unit.", "definitions": "A level is the Fermi level at which two relaxed charges are equal in energy, whatever barrier lies between them. A vertical level keeps the atoms of its first charge, and has no attraction between electron and hole. Each method's edges are its own highest filled and lowest empty levels of the same cell with nothing added. They can be tail states, and they and the film's own traps can lie on the miscoordinated atoms that a fast quench leaves. U is the level at which a charge gains an electron less that at which it loses one. It is given only at sites where every carrier is on or beside the defect, so its mean needn't be the difference of the mean levels. A carrier counts as spread if under about half of it lies in a sphere of 15 atoms' volume. So small a cell can't hold a shallow, hydrogen-like state. A state with no unpaired electron is spin-restricted. Each method has its own state of each charge, which is the lowest that it found, except that one with a spread carrier has to be 0.7 eV lower to count, and one with a carrier trapped elsewhere 0.5 eV. Charges that weren't tried can be lower, as the film itself can trap further carriers. A bond is any contact within 0.45 Å of the covalent radii's sum that no third atom bridges at over 80°. Formation energies have the Fermi level at the method's own valence edge, and exchange atoms with N₂ molecules and O₂ molecules. They leave out what the glass itself gained, where undoing the defect shows a gain. An atom's spin or share is that in its Voronoi cell.", "charges_tried": ["+1", "0", "−1"], "site": "2 of 6", "place_angstrom": [2.55, 9.13, 3.89], "bonds_of_the_O_that_was_there_in_r2scan": "Al at 1.72, Al at 1.78, Al at 1.96 Å", "the_host_cells_atoms_by_number_of_bonds_in_r2scan": {"Al": {"4": 15, "5": 23, "6": 6}, "O": {"3": 53, "4": 13}}, "structure_before_relaxing_made_from_the_r2scan_host": {"lattice_angstrom": [[10.613, 0.201, -0.081], [0.205, 10.437, 0.081], [-0.082, 0.079, 10.507]], "positions_angstrom": {"Al1": [0.09, 1.56, 0.84], "Al2": [10.36, 4.73, 2.03], "Al3": [6.08, 9.12, 5.41], "Al4": [9.08, 7.19, 0.72], "Al5": [10.92, 10.19, 6.19], "Al6": [1.1, 4.56, 4.69], "Al7": [6.62, 8.23, 0.24], "Al8": [9.06, 8.56, 5.36], "Al9": [1.17, 6.33, 0.69], "Al10": [4.14, 3.89, 6.07], "Al11": [7.08, 5.2, 1.77], "Al12": [8.58, 2.74, 2.85], "Al13": [2.58, 0.48, 10.49], "Al14": [9.51, 4.34, 10.03], "Al15": [2.22, 7.5, 3.26], "Al16": [2.23, 0.08, 2.8], "Al17": [2.49, 2.92, 2.47], "Al18": [5.13, 1.25, 6.06], "Al19": [7.21, 7.86, 8.08], "Al20": [0.53, 5.56, 7.91], "Al21": [8.42, 10.6, 7.16], "Al22": [1.73, 3.21, 9.79], "Al23": [7.7, 0.56, 4.2], "Al24": [4.94, 3.39, 0.65], "Al25": [4.23, 6.46, 1.15], "Al26": [4.42, 6.78, 4.52], "Al27": [8.57, 10.39, 1.24], "Al28": [3.4, 0.84, 7.99], "Al29": [3.11, 9.39, 5.75], "Al30": [7.22, 7.48, 3.51], "Al31": [3.38, 5.25, 9.05], "Al32": [4.31, 8.61, 8.99], "Al33": [5.32, 0.55, 1.58], "Al34": [9.28, 2.84, 5.79], "Al35": [1.35, 7.0, 5.89], "Al36": [0.6, 8.96, 0.97], "Al37": [8.89, 1.88, 8.99], "Al38": [0.77, 8.59, 8.83], "Al39": [8.07, 4.79, 7.88], "Al40": [5.87, 0.5, 9.29], "Al41": [1.98, 2.05, 5.36], "Al42": [5.67, 2.74, 3.42], "Al43": [5.21, 6.2, 7.2], "Al44": [8.29, 5.3, 4.63], "O45": [8.32, 8.74, 7.01], "O46": [5.61, 7.96, 4.1], "O47": [4.9, 7.86, 0.37], "O48": [7.68, 9.16, 4.2], "O49": [2.32, 1.61, 3.64], "O50": [1.3, 4.11, 2.92], "O51": [4.42, 4.56, 7.69], "O52": [2.65, 3.84, 5.13], "O53": [8.09, 3.51, 9.12], "O54": [4.93, 5.49, 5.53], "O55": [3.56, 0.18, 1.6], "O56": [6.92, 5.65, 3.52], "O57": [7.93, 7.68, 9.81], "O58": [6.89, 6.04, 7.9], "O59": [4.64, 10.19, 5.4], "O60": [0.76, 0.08, 1.77], "O61": [8.58, 7.0, 4.72], "O62": [9.1, 1.82, 7.19], "O63": [3.36, 1.94, 6.51], "O64": [9.35, 4.43, 3.54], "O65": [6.83, 9.94, 0.89], "O66": [7.57, 0.63, 8.7], "O67": [8.4, 4.39, 6.17], "O68": [5.33, 2.82, 5.15], "O69": [6.1, 9.01, 8.99], "O70": [10.71, 7.76, 10.08], "O71": [4.14, 6.87, 8.51], "O72": [3.13, 7.54, 5.64], "O73": [3.75, 6.57, 2.88], "O74": [10.49, 2.8, 9.6], "O75": [10.85, 8.54, 5.49], "O76": [1.85, 2.16, 0.93], "O77": [9.48, 8.92, 1.32], "O78": [8.15, 2.31, 4.53], "O79": [1.4, 6.33, 4.22], "O80": [1.78, 4.55, 8.55], "O81": [2.77, 6.14, 10.64], "O82": [0.5, 5.4, 6.19], "O83": [0.35, 2.83, 5.37], "O84": [1.73, 7.82, 1.67], "O85": [5.88, 7.9, 6.69], "O86": [1.59, 0.27, 5.76], "O87": [7.36, 7.29, 1.71], "O88": [10.36, 6.49, 1.81], "O89": [0.6, 4.6, 0.35], "O90": [8.48, 0.91, 2.59], "O91": [5.16, 1.19, 7.84], "O92": [9.6, 5.42, 8.55], "O93": [9.32, 0.88, 0.03], "O94": [9.36, 10.47, 5.44], "O95": [4.26, 3.12, 2.33], "O96": [1.21, 7.22, 7.77], "O97": [6.96, 3.41, 2.33], "O98": [9.81, 3.02, 1.61], "O99": [6.74, 0.37, 5.86], "O100": [2.28, 1.61, 9.1], "O101": [5.49, 5.13, 0.93], "O102": [5.94, 1.0, 3.18], "O103": [5.6, 1.76, 0.26], "O104": [8.56, 5.19, 0.74], "O105": [3.3, 9.5, 7.62], "O106": [3.5, 3.78, 10.14], "O107": [4.25, 10.33, 9.73], "O108": [1.6, 9.6, 10.1], "O109": [10.49, 9.99, 7.86], "N110": [2.55, 9.13, 3.89]}}, "gap_in_hse06_ev": 5.55, "gap_in_r2scan_ev": 4.45, "levels": [{"charges": "+1/0", "above_valence_edge_in_hse06_ev": 2.0, "below_conduction_edge_in_hse06_ev": 3.55, "above_valence_edge_in_r2scan_ev": 1.01}, {"charges": "0/−1", "above_valence_edge_in_hse06_ev": 2.47, "below_conduction_edge_in_hse06_ev": 3.08, "above_valence_edge_in_r2scan_ev": 1.65}], "vertical_levels": [{"from_charge": "0", "to_charge": "−1", "above_valence_edge_in_hse06_ev": 3.85, "below_conduction_edge_in_hse06_ev": 1.7}, {"from_charge": "−1", "to_charge": "0", "above_valence_edge_in_hse06_ev": 1.11, "below_conduction_edge_in_hse06_ev": 4.45}], "u_by_charge_in_hse06_ev": {"0": 0.47}, "states_in_hse06": [{"charge": "+1", "unpaired_electrons": 0, "carriers": "on or beside the defect", "lowest_of_the_charges_tried_at_fermi_levels": "below 2.00 eV", "formation_energy_in_hse06_ev": 3.51, "formation_energy_in_r2scan_ev": 4.46, "correction_included_in_hse06_ev": 0.19, "bonds_of_the_added_N": "O at 1.52, Al at 1.93, Al at 1.94, Al at 2.04 Å", "new_bonds_between_anions": ["O72–N110 at 1.52 Å"], "other_minima": [{"uncorrected_energy_over_this_in_hse06_ev": 0.76, "unpaired_electrons": 2}], "unpaired_electrons_tried_in_either_method": [0, 2], "starts": {"HSE06": 2, "r²SCAN": 12}, "largest_force_ev_per_angstrom": 0.044, "relaxed_positions_of_atoms_that_moved_over_0.15_angstrom": {"Al2": [10.52, 4.69, 2.1], "Al3": [5.96, 9.13, 5.27], "Al4": [9.09, 7.24, 0.56], "Al5": [10.78, 10.06, 6.08], "Al6": [1.13, 4.43, 4.85], "Al8": [8.85, 8.56, 5.36], "Al9": [1.3, 6.32, 0.55], "Al10": [4.17, 4.18, 5.88], "Al15": [1.83, 6.99, 2.98], "Al16": [2.31, -0.18, 2.98], "Al17": [2.54, 2.77, 2.53], "Al21": [8.29, 10.68, 7.14], "Al25": [4.25, 6.36, 1.01], "Al26": [4.0, 7.02, 4.19], "Al28": [3.42, 0.84, 8.2], "Al29": [3.11, 9.87, 6.11], "Al30": [7.08, 7.41, 3.49], "Al31": [3.44, 5.22, 8.91], "Al35": [1.2, 7.06, 5.86], "Al43": [5.2, 6.35, 7.07], "O46": [5.46, 7.96, 3.96], "O48": [7.52, 9.17, 4.19], "O49": [2.41, 1.46, 3.69], "O50": [1.37, 3.94, 3.08], "O51": [4.51, 4.63, 7.54], "O52": [2.61, 3.63, 5.39], "O54": [4.55, 5.86, 5.42], "O61": [8.4, 7.0, 4.74], "O63": [3.16, 1.39, 6.51], "O72": [2.72, 8.25, 5.39], "O73": [3.59, 6.27, 2.62], "O75": [10.62, 8.45, 5.34], "O79": [1.87, 6.12, 4.51], "O81": [2.83, 6.14, 10.42], "O82": [0.33, 5.44, 6.14], "O84": [1.9, 7.88, 1.48], "O86": [1.36, 0.16, 5.49], "O88": [10.97, 6.43, 2.11], "O104": [8.81, 5.38, 0.85], "O105": [3.28, 9.5, 7.82], "N110": [2.62, 8.5, 3.89]}}, {"charge": "0", "unpaired_electrons": 1, "carriers": "on or beside the defect", "lowest_of_the_charges_tried_at_fermi_levels": "above 2.00 eV and below 2.47 eV", "formation_energy_in_hse06_ev": 5.51, "formation_energy_in_r2scan_ev": 5.47, "bonds_of_the_added_N": "Al at 1.81, Al at 1.87, Al at 1.98 Å", "atoms_with_most_spin": [{"atom": "N110", "spin": 0.87}], "unpaired_electrons_tried_in_either_method": [1], "starts": {"HSE06": 1, "r²SCAN": 12}, "largest_force_ev_per_angstrom": 0.034}, {"charge": "−1", "unpaired_electrons": 0, "lowest_of_the_charges_tried_at_fermi_levels": "above 2.47 eV", "formation_energy_in_hse06_ev": 7.97, "formation_energy_in_r2scan_ev": 7.12, "correction_included_in_hse06_ev": 0.23, "bonds_of_the_added_N": "Al at 1.74, Al at 1.77, Al at 1.86 Å", "unpaired_electrons_tried_in_either_method": [0], "starts": {"HSE06": 1, "r²SCAN": 7}, "largest_force_ev_per_angstrom": 0.029, "relaxed_positions_of_atoms_that_moved_over_0.15_angstrom": {"O60": [0.85, 0.11, 1.64], "O72": [3.19, 7.46, 5.8]}}]}